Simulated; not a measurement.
{"formula": "Rh3Pt3B2", "space_group": "Cmcm", "property": "plasma frequency and Fermi velocity", "method": {"name": "r²SCAN", "program": "The DFT code and BoltzTraP2 26.3.1", "known_error": "In our tests on 28 metals, its plasma frequencies missed the measured ones by 13% in the median and were mostly too high, most of all in the magnets Fe and FeSn, at 1.7 and 2.6 times the measured."}, "notes": ["The sums over the Fermi surface are at 300 K, without spin–orbit coupling. The plasma frequency is Drude's, unscreened. All electrons are taken to have one mean free path λ, which isn't calculated. Correlations that make electrons heavier are left out."], "caution": "Some of these results are doubtful; see the notes after them.", "values": {"plasma_frequency_eV": 4.6, "rms_fermi_velocity_1e5_m_per_s": 4.07, "resistivity_times_mean_free_path_1e-16_ohm_m2": 10.9, "lowest_plasma_frequency_eV": 3.2, "highest_plasma_frequency_eV": 6.27, "resistivity_times_mean_free_path_along_best_axis_1e-16_ohm_m2": 6.01, "resistivity_times_mean_free_path_along_worst_axis_1e-16_ohm_m2": 21.9}, "structure": {"cell": {"a": 3.577, "b": 10.56, "c": 10.918}, "sites": [["Rh", "4c", 0, 0.1585, 0.25], ["Rh", "8f", 0, 0.1545, 0.5025], ["Pt", "4c", 0, 0.8502, 0.25], ["Pt", "8f", 0, 0.491, 0.6255], ["B", "8f", 0, 0.3091, 0.1161]], "relaxed_in": "r²SCAN", "starting_structure": "a calculated one from the Alexandria database"}, "ground_state": {"method": "r²SCAN", "program": "dft", "energy_above_hull_meV_per_atom": 54, "magnetic_order": "none"}, "notes_on_the_results": {"notes": ["The plasma frequency is 6.27 eV along c, 3.72 along a and 3.20 along b, with a root mean square of 4.60. On their own k-mesh, these sums have 0.63 states per eV and atom at the Fermi level.", "The resistivity times λ is 6.01 × 10⁻¹⁶ Ω m² along c, 16.0 along a and 21.9 along b, with a harmonic mean of 10.9.", "These figures aren't quite converged: between the two densest k-meshes that were used, the lowest, the middle and the highest plasma frequency differ by 0.01, 0.00 and 0.36 eV, and their root mean square by 4%.", "A check of the slopes at some points suggests that the interpolation makes the plasma frequency about 4% too low."]}, "run_times": {"this_property": ["r²SCAN single point with band energies, 24 runs (16 atoms, 216 k-points): from 16 s (bands at 320 k-points) to 68 s (bands at 745 k-points) on 16 vCPUs, summing to 16 min.", "BoltzTraP2, band interpolation and Boltzmann transport, 5 runs (16 atoms): from 4 s (9 bands, 68 irreducible k-points) to 67 s (10 bands, 2,983 irreducible k-points) on 4 vCPUs (AMD EPYC), summing to 94 s.", "BoltzTraP2, band interpolation and Boltzmann transport (16 atoms, 10 bands, 8,398 irreducible k-points): 6.3 min on 32 vCPUs (AMD EPYC).", "Together these used 7.8 vCPU-hours."]}}